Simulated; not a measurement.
{"formula": "Zr6MoZn5", "space_group": "Cmmm", "property": "optical response and colour of a metal", "method": {"name": "r²SCAN", "program": "dft", "known_error": "In our tests on 21 metals, its reflectance near 633 nm missed the measured one by 4 percentage points in the median, but by 19 to 28 in copper, TiN and AuAl₂, and in an earlier test by 38 in VN."}, "notes": ["The spectrum is that of independent particles, without local fields or spin–orbit coupling. The free electrons' damping isn't calculated, but taken as 0.1 eV. The transitions between bands are smeared by 0.1 eV, and their lifetimes, which would smooth peaks and dips, are left out.", "A reflectance is a flat surface's at normal incidence, and the colour is that of its mirror reflection in daylight. They and ε are means over polarisations. The film is free-standing and has that mean ε, and the sunlight is AM1.5G. The sphere is far smaller than the wavelength, and a value for a range is a mean over photon energy. The dip is the lowest clear local minimum from 390 to 750 nm, and its place is only rough.", "The lowest plasmon is taken as the first energy at which ε₁ rises through zero with an ε₂ under 2, or under 5 if that zero is sharp. The strongest peak of energy loss can lie far higher. Over 8 eV ε₁ often grazes zero, so the plasmon can be many eV wide, and another zero could have counted. Its energy hasn't been tested against measurement."], "structure": {"cell": {"a": 4.721, "b": 14.102, "c": 6.656}, "sites": [["Zr", "4k", 0, 0, 0.2499], ["Zr", "8n", 0, 0.3346, 0.2478], ["Mo", "2b", 0.5, 0, 0], ["Zn", "2c", 0.5, 0, 0.5], ["Zn", "4i", 0, 0.1638, 0], ["Zn", "4j", 0, 0.1685, 0.5]], "relaxed_in": "r²SCAN", "starting_structure": "a calculated one from the Alexandria database"}, "values": {"unscreened_plasma_energy_of_free_electrons_eV": 2.54, "least_unscreened_plasma_energy_over_polarisations_eV": 1.94, "polarisation_of_plasmon_and_onset": "along a", "lowest_plasmon_eV": 15.75, "interband_onset_eV": null, "reflectance_percent": {"450 nm": 53, "550 nm": 56, "633 nm": 54, "650 nm": 53}, "permittivity_at_633_nm": {"ε1": 8.8, "ε2": 26}, "dip_in_reflectance": {"wavelength_nm": 720, "reflectance_percent": 52}, "interband_ε2": {"0.5 eV": 47, "0.75 eV": 33, "1 eV": 30, "1.25 eV": 28, "1.5 eV": 25, "2 eV": 26, "3 eV": 21, "5 eV": 8.0}, "colour_CIELAB": {"L*": 79, "a*": -1, "b*": 2, "C*": 2}, "sunlight_absorbed_by_an_opaque_piece_percent": 45, "daylight_through_a_10_nm_film_percent": 17, "width_of_hyperbolic_range_eV": 0.0, "absorption_of_a_small_sphere_in_water_um2_per_um3": {"400 to 700 nm": 11, "700 to 1350 nm": 4.4}, "mean_interband_ε2_from_800_to_2500_nm": 31}, "ground_state": {"method": "r²SCAN", "program": "dft", "energy_above_hull_meV_per_atom": 0, "magnetic_order": "none"}, "notes_on_the_results": {"notes": ["The free electrons' plasma energy is 2.54 eV (2.8 along a, 1.9 along b and 2.8 along c). The plasmon is given for light polarised along a, where the crystal conducts best. That polarisation's ε₁ first rises through zero at 0.61 eV, but with an ε₂ of 35 that is too damped to count as a plasmon. The lowest zero that is sharp, or has little loss, is the plasmon at 15.75 eV.", "For light polarised along a, the ε₂ of the transitions between bands is already over 1 at 0.3 eV, the lowest energy that is looked at, so no onset is given. A clear window, in which it stays under 1 just above the plasmon, is looked for only where the plasmon lies under 5 eV.", "The absorption of a small sphere of it in water has no strong, clear peak between 0.5 and 5 eV, but rises to 65 μm² per μm³ by 5 eV. The sphere's plasmon needs ε₁ near −3.5 and a small ε₂.", "From 0.3 eV, the lowest energy that is looked at, to 0.64 eV, ε₁ is negative for one polarisation and positive for another, and that is the widest of several such stretches. But to count as hyperbolic it has to be larger in size than ε₂ in both, and no such range is 0.05 eV wide. Within that stretch it comes nearest at 0.44 eV, where ε is −11 + 51i along a, 21 + 68i along b and −34 + 56i along c."]}, "run_times": {"this_property": ["r²SCAN single point with independent-particle optics (12 atoms, 270 k-points, 135-point k-mesh for the optics, 174 bands, k·p interpolation between the k-points): 86 s on 4 vCPUs (AMD EPYC)."]}}